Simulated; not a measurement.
{"formula": "Ca2LaCuSe4", "space_group": "Cmcm", "property": "spin–orbit splittings at the band edges", "method": {"name": "r²SCAN with spin–orbit coupling", "program": "dft", "known_error": "In our tests on 11 semiconductors with no atom heavier than tellurium, r²SCAN's split-off energies were typically 5% under the measured ones (in Carrier and Wei, arXiv:cond-mat/0403409), while its gaps are usually too narrow, and its spin splittings have had only one test against measurement (Sakano et al., arXiv:1205.3005)."}, "notes": ["The bands, and so the gap, were made self-consistent with spin–orbit coupling, with no atom moved.", "The crystal has an inversion, which with time reversal keeps every level twofold, so no band's spins are split.", "Coordinates of k are in the reciprocal axes of the conventional cell.", "The remaining notes are on the crystal's structure and ground state.", "r²SCAN+rVV10 puts Cu's and Ag's filled d levels too high, so such a compound's gap is typically 0.6 to 1.1 eV too narrow, and can close."], "caution": "Some of these results are doubtful; see the notes after them.", "values": {"r²SCAN_gap_without_the_coupling_eV": 1.23, "r²SCAN_gap_with_the_coupling_eV": 1.2, "valence_top_at": "Γ", "conduction_bottom_at": "zone-boundary point k = (0, 1, 0)", "valence_spin_splitting_meV": 0, "valence_spin_splitting_coefficient_α_eV_Å": 0, "conduction_spin_splitting_meV": 0, "conduction_spin_splitting_coefficient_α_eV_Å": 0}, "structure": {"cell": {"a": 4.103, "b": 13.42, "c": 14.256}, "sites": [["Ca", "8f", 0, 0.3685, 0.0605], ["La", "4c", 0, 0.1148, 0.25], ["Cu", "4c", 0, 0.8475, 0.25], ["Se", "4a", 0, 0, 0], ["Se", "4c", 0, 0.4493, 0.25], ["Se", "8f", 0, 0.2771, 0.625]], "relaxed_in": "r²SCAN+rVV10", "starting_structure": "a calculated one from the Alexandria database"}, "ground_state": {"method": "r²SCAN+rVV10", "program": "dft", "energy_above_hull_meV_per_atom": 37, "magnetic_order": "none"}, "notes_on_the_results": {"notes": ["Without the coupling, the valence edge at Γ has three levels within 307 meV. With it, the second pair of levels there lies 152 meV lower than the first, and the third 369 meV lower. The closest fit to one threefold level has a split-off energy of 178 meV. That doesn't count as a value, since levels so far apart may be unrelated, and fit by chance.", "Without the coupling, the conduction edge isn't a threefold level that lies clear of the other bands, so it gets no split-off energy."]}, "run_times": {"this_property": ["r²SCAN single point, 2 runs (16 atoms): 16 s (24 k-points) and 31 s (96 k-points) on 4 vCPUs (AMD EPYC).", "r²SCAN single point with band energies (16 atoms, 24 k-points, bands at 60 k-points): 17 s on 16 vCPUs (AMD EPYC).", "r²SCAN single point with band energies (16 atoms, 24 k-points, bands at 10 k-points): 27 s on 4 vCPUs (AMD EPYC).", "r²SCAN+SOC single point with band energies (16 atoms, 24 k-points, with a search for the band edges over many further k-points): 37 s on 16 vCPUs (AMD EPYC).", "Together these used 19 vCPU-minutes."]}}